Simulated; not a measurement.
{"formula": "LiVHP3O10", "space_group": "P2/c", "property": "Bader charges", "method": {"name": "r²SCAN+U (U = 1 eV on V), with Bader's analysis of the density", "program": "our DFT code", "known_error": "In our tests on over 100 crystals, our DFT code's and VASP's mean charges of an element differed by 0.01 e in the median, and by about 0.3 e at most, in perchlorates, where our DFT code's match a calculation with all the electrons."}, "notes": ["Sites are numbered by element in the order of the structure's list, and are given only where an element's atoms differ by 0.05 e or more.", "A Bader charge is not an oxidation state: in a salt it's usually smaller, and in an alloy it also counts how the atoms share the space.", "Our own script averages the atoms' charges, and gives any maximum of the density on a bond between two like atoms of a non-metal or metalloid to those atoms.", "The remaining notes are on the crystal's structure and ground state.", "In our tests on oxides, the gap in r²SCAN with a U missed measured ones by 0.5 eV on average, and was about as often too wide as too narrow.", "r²SCAN+U can choose the wrong magnetic order, or give one to a crystal that really has none."], "caution": "The crystal's structure or ground state is in some doubt; see the notes after the results.", "values": {"mean_charges_e": {"Li": 0.94, "V": 2.08, "H": 0.67, "P": 3.89, "O": -1.54}, "charges_of_unlike_sites_e": {"O1": -1.53, "O2": -1.5, "O3": -1.54, "O4": -1.61, "O5": -1.5}, "mean_basin_volumes_Å3": {"Li": 4.0, "V": 7.9, "H": 1.2, "P": 2.8, "O": 17.1}}, "structure": {"cell": {"a": 8.646, "b": 5.063, "c": 11.745, "beta": 123.61}, "sites": [["Li", "2e", 0, 0.2411, 0.25], ["V", "2b", 0.5, 0.5, 0], ["H", "2a", 0, 0, 0], ["P", "2f", 0.5, 0.7501, 0.25], ["P", "4g", 0.2521, 0.0099, 0.9837], ["O", "4g", 0.0447, 0.0428, 0.4204], ["O", "4g", 0.288, 0.2988, 0.976], ["O", "4g", 0.3196, 0.1792, 0.4206], ["O", "4g", 0.3473, 0.0535, 0.6431], ["O", "4g", 0.4175, 0.4062, 0.8118]], "relaxed_in": "r²SCAN+U (U = 1 eV on V)", "starting_structure": "a calculated one from the Alexandria database"}, "ground_state": {"method": "r²SCAN+U", "program": "our DFT code", "energy_above_hull_meV_per_atom": 46, "magnetic_order": "ferromagnetic", "kind_of_order_is_decided_in_this_method": false}, "notes_on_the_results": {"notes": ["The basins leave out 10% of the cell, where the density is under 0.001 electrons per bohr³.", "The remaining notes are on the crystal's structure and ground state.", "The magnetic order is undecided, since the lowest states are too close to rank with confidence."]}, "run_times": {"this_property": ["Our DFT code, r²SCAN+U single point with Bader charges (32 atoms, 96 k-points, spin-polarised): 66 s on 16 vCPUs (Intel Xeon)."]}}